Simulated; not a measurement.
{"formula": "Sr2Mg2P3", "space_group": "C2/m", "property": "spin–orbit splittings at the band edges", "method": {"name": "r²SCAN with spin–orbit coupling", "program": "dft", "known_error": "In our tests on 11 semiconductors with no atom heavier than tellurium, r²SCAN's split-off energies were typically 5% under the measured ones (in Carrier and Wei, arXiv:cond-mat/0403409), while its gaps are usually too narrow, and its spin splittings have had only one test against measurement (Sakano et al., arXiv:1205.3005)."}, "notes": ["The bands, and so the gap, were made self-consistent with spin–orbit coupling, with no atom moved.", "The crystal has an inversion, which with time reversal keeps every level twofold, so no band's spins are split.", "Coordinates of k are in the reciprocal axes of the conventional cell."], "values": {"r²SCAN_gap_without_the_coupling_eV": 0.75, "r²SCAN_gap_with_the_coupling_eV": 0.75, "valence_top_at": "zone-boundary point k = (1, 0, 0)", "conduction_bottom_at": "zone-boundary point k = (1, 0, −0.5)", "valence_spin_splitting_meV": 0, "valence_spin_splitting_coefficient_α_eV_Å": 0, "conduction_spin_splitting_meV": 0, "conduction_spin_splitting_coefficient_α_eV_Å": 0}, "structure": {"cell": {"a": 16.12, "b": 4.31, "c": 12.034, "beta": 126.3}, "sites": [["Sr", "4i", 0.1151, 0, 0.4643], ["Sr", "4i", 0.2285, 0, 0.8295], ["Mg", "4i", 0.0883, 0, 0.1552], ["Mg", "4i", 0.4604, 0, 0.1834], ["P", "4i", 0.1152, 0, 0.9633], ["P", "4i", 0.3481, 0, 0.6992], ["P", "4i", 0.4326, 0, 0.3856]], "relaxed_in": "r²SCAN", "starting_structure": "a calculated one from the Alexandria database"}, "ground_state": {"method": "r²SCAN", "program": "dft", "energy_above_hull_meV_per_atom": 32, "magnetic_order": "none"}, "notes_on_the_results": {"notes": ["Without the coupling, neither edge is a threefold level that lies clear of the other bands, so no split-off energy is given.", "The remaining notes are on the crystal's structure and ground state.", "At its size, the gap in r²SCAN is typically 20 to 40% too narrow, by our tests, and can be under half the real one."]}, "run_times": {"this_property": ["r²SCAN+SOC single point with band energies (14 atoms, 54 k-points, with a search for the band edges over many further k-points): 16 s on 16 vCPUs (AMD EPYC)."]}}